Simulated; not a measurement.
{"formula": "Sm2Cu3As3", "space_group": "Pnma", "property": "electric field gradients and quadrupole couplings", "method": {"name": "r²SCAN", "program": "our DFT code", "known_error": "In our tests on 74 crystals, 83 quadrupole couplings of various elements lay typically 10% from the measured ones, and within 25% four times in five, though small ones can be far off."}, "notes": ["The gradients are for atoms at rest. Vzz is the tensor's principal value of largest size. A coupling is the size of eQVzz/h, for the isotope's tabulated quadrupole moment Q (Stone, IAEA, INDC(NDS)-0833, 2021). A site's number counts its element's sites in the structure's order.", "In our tests on five metals of lanthanides with 4f in the core, each relaxed in both codes, our DFT code's and VASP's gradients at atoms other than the lanthanide and Pt differed by up to a quarter, and small ones and their asymmetries by more.", "Any hyperfine field from the 4f moments of Sm is left out.", "The remaining notes are on the crystal's structure and ground state.", "Sm is calculated as trivalent, with its 4f electrons held in the core, so their moment and levels are left out. Its PAW file is pslibrary's, regenerated with an added f projector that was set by agreement with VASP."], "caution": "Some of these results are doubtful; see the notes after them.", "structure": {"cell": {"a": 13.428, "b": 4.025, "c": 11.095}, "sites": [["Sm", "4c", 0.0026, 0.25, 0.1589], ["Sm", "4c", 0.2949, 0.25, 0.0672], ["Cu", "4c", 0.0124, 0.25, 0.6018], ["Cu", "4c", 0.2766, 0.25, 0.3561], ["Cu", "4c", 0.3321, 0.25, 0.7747], ["As", "4c", 0.0981, 0.25, 0.3982], ["As", "4c", 0.1449, 0.25, 0.7602], ["As", "4c", 0.3675, 0.25, 0.5571]], "relaxed_in": "r²SCAN", "starting_structure": "a calculated one from the Materials Project"}, "values": {"sites": {"Sm1": {"Vzz_1e21_V_per_m2": null}, "Sm2": {"Vzz_1e21_V_per_m2": null}, "Cu1": {"Vzz_1e21_V_per_m2": -1.16, "asymmetry": 0.2, "Vzz_axis": "towards a neighbouring Cu", "isotope": "63Cu", "quadrupole_coupling_size_MHz": 6.15, "highest_NQR_line_MHz": 3.1}, "Cu2": {"Vzz_1e21_V_per_m2": 0.41, "asymmetry": 0.6, "Vzz_axis": "at 22° to its shortest bond (to As)", "isotope": "63Cu", "quadrupole_coupling_size_MHz": 2.2, "highest_NQR_line_MHz": 1.16}, "Cu3": {"Vzz_1e21_V_per_m2": -0.71, "asymmetry": 0.23, "Vzz_axis": "at 14° to its shortest bond (to As)", "isotope": "63Cu", "quadrupole_coupling_size_MHz": 3.77, "highest_NQR_line_MHz": 1.9}, "As1": {"Vzz_1e21_V_per_m2": -12.8, "asymmetry": 0.23, "isotope": "75As", "quadrupole_coupling_size_MHz": 95.9, "highest_NQR_line_MHz": 48.4}, "As2": {"Vzz_1e21_V_per_m2": -12.3, "asymmetry": 0.88, "isotope": "75As", "quadrupole_coupling_size_MHz": 92.7, "highest_NQR_line_MHz": 52.0}, "As3": {"Vzz_1e21_V_per_m2": 9.67, "asymmetry": 0.38, "isotope": "75As", "quadrupole_coupling_size_MHz": 72.7, "highest_NQR_line_MHz": 37.2}}}, "ground_state": {"method": "r²SCAN", "program": "our DFT code", "energy_above_hull_meV_per_atom": 21, "magnetic_order_without_4f_moments": "none"}, "notes_on_the_results": {"notes": ["In 10²¹ V/m², Vzz comes out as −3.88 (asymmetry 0.85) at Sm1 and −6.27 (asymmetry 0.11) at Sm2. That isn't given as a value, since the 4f electrons are frozen as a round shell, which leaves out their own gradient.", "By Löwdin's projections, Cu1's d orbitals hold 9.76 electrons, and dxy + dx²−y² − (dxz + dyz)/2 − dz² is 0.00, with z along the axis of Vzz; Cu2's d orbitals hold 9.75 electrons, and dxy + dx²−y² − (dxz + dyz)/2 − dz² is +0.04, with z along the axis of Vzz; Cu3's d orbitals hold 9.76 electrons, and dxy + dx²−y² − (dxz + dyz)/2 − dz² is +0.02, with z along the axis of Vzz. These counts move charge from anions to cations, so they compare only between sites with like neighbours, and to about 0.03 electron. A positive imbalance makes Vzz more positive, but uneven p orbitals, which aren't counted, often outweigh it.", "At As1, As2 and As3, a coarser mesh of k-points may change the gradient by up to a quarter, or by 0.04 × 10²¹ V/m² where it is small.", "Where the asymmetry is near 1, Vzz's sign and axis say little.", "The remaining notes are on the crystal's structure and ground state.", "The ground state's bands, in r²SCAN, touch or overlap only slightly, and that functional can close a real gap."]}, "run_times": {"this_property": ["Our DFT code, r²SCAN single point with electric field gradients, 2 runs (32 atoms): 67 s (80 k-points) and 85 s (180 k-points) on 16 vCPUs (Intel Xeon).", "Our DFT code, r²SCAN single point (32 atoms, 162 k-points): 3.2 min on 16 vCPUs (Intel Xeon).", "Together these used 91 vCPU-minutes."]}}